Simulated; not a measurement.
{"material": "amorphous Si₃₉Te₆₁", "nominal_atomic_percent": {"Si": 39.0, "Te": 61.0}, "how_its_cells_were_made": "A learned potential (a NEP) cooled 6 melts of about 100 atoms (starting temperature 1200 K) at 0.7 K/ps, under 0.3 GPa, and another, PET-MAD, annealed them. VASP, in r²SCAN+rVV10 without spin, then relaxed each glass's atoms and volume at 0 K. The melts were cooled under a load, which was chosen to bring six trial glasses near their measured densities. So fast a quench leaves more disorder than a real glass has, and the composition may really crystallise or unmix.", "cell": "Number 3 of 6. One cell's values scatter about the glass's.", "atoms_in_the_cell": {"Si": 39, "Te": 61}, "structure": {"method": "A learned potential's quench, last relaxed in r²SCAN+rVV10 by our DFT code.", "cubic_cell_side_angstrom": 15.045, "positions_angstrom": {"Si": [[1.46, 2.39, 10.7], [1.51, 6.6, 14.08], [12.27, 11.44, 1.23], [6.44, 12.94, 5.39], [6.22, 7.57, 6.21], [6.74, 1.47, 4.42], [7.21, 5.12, 3.29], [11.27, 9.65, 8.82], [12.67, 11.56, 8.6], [10.77, 13.18, 13.44], [8.95, 13.96, 12.11], [0.18, 11.77, 6.34], [6.32, 9.12, 4.43], [5.4, 8.26, 2.46], [1.37, 4.16, 7.64], [5.64, 13.17, 13.92], [9.49, 10.54, 5.63], [1.79, 12.21, 12.55], [3.48, 9.09, 14.55], [11.16, 6.8, 11.14], [8.17, 0.94, 13.05], [0.65, 4.37, 14.15], [4.77, 8.49, 7.84], [7.73, 7.63, 9.75], [12.3, 13.47, 10.03], [12.9, 9.49, 4.3], [4.84, 10.17, 1.17], [8.34, 4.36, 11.33], [9.25, 8.2, 11.43], [11.52, 11.29, 4.8], [10.24, 8.77, 6.9], [10.18, 3.09, 5.07], [13.95, 2.79, 5.15], [0.18, 4.52, 4.28], [13.2, 1.27, 3.45], [12.83, 13.41, 12.31], [5.06, 11.06, 4.87], [0.36, 0.32, 10.8], [0.06, 3.81, 1.31]], "Te": [[13.77, 0.15, 8.88], [2.4, 2.92, 13.05], [6.38, 9.67, 9.35], [1.9, 13.43, 6.06], [3.37, 1.61, 9.27], [6.25, 0.46, 14.65], [2.98, 7.3, 9.01], [14.34, 12.91, 0.95], [3.09, 13.17, 14.53], [12.09, 3.58, 6.68], [15.03, 4.24, 9.77], [4.45, 1.27, 5.41], [7.09, 6.75, 1.35], [5.45, 14.45, 7.17], [13.17, 2.23, 1.12], [8.51, 6.84, 7.34], [3.74, 4.35, 8.48], [8.84, 5.03, 13.66], [1.86, 3.14, 2.93], [12.19, 7.58, 5.79], [6.56, 2.89, 2.33], [9.67, 5.26, 3.83], [7.8, 8.46, 13.33], [14.18, 0.41, 12.98], [12.64, 6.62, 13.36], [14.6, 14.18, 3.47], [3.52, 11.54, 2.88], [8.38, 12.38, 6.93], [0.1, 7.88, 12.43], [4.01, 6.72, 13.68], [10.73, 0.92, 3.92], [15.02, 10.66, 8.64], [12.87, 7.84, 9.6], [9.92, 2.39, 14.15], [0.86, 1.92, 6.52], [2.2, 13.61, 10.49], [8.12, 2.39, 6.36], [7.23, 2.14, 11.01], [0.26, 10.1, 4.42], [10.54, 14.67, 0.33], [6.36, 5.66, 10.43], [10.76, 12.64, 2.84], [12.79, 12.86, 6.35], [3.57, 10.5, 6.84], [3.27, 7.02, 3.0], [14.19, 5.91, 2.44], [13.44, 3.96, 12.98], [12.44, 9.0, 1.88], [10.88, 10.79, 14.25], [6.83, 11.49, 0.41], [9.87, 10.54, 10.68], [14.38, 11.46, 12.93], [8.58, 9.64, 3.48], [1.49, 8.31, 1.03], [10.02, 14.62, 9.89], [2.91, 9.93, 12.19], [7.18, 14.24, 3.36], [5.36, 5.46, 5.06], [0.94, 6.1, 6.09], [10.57, 4.58, 10.09], [6.68, 12.81, 11.61]]}}, "density": {"method": "The volume that VASP's r²SCAN+rVV10 gave after the learned potential's quench.", "known_error": "It was about 4% under the measured density in 32 chalcogenide glasses and films.", "g_per_cm3": 4.33}, "thermal_conductivity": {"method": "Calculated by the harmonic theory of Allen and Feldman, in r²SCAN+rVV10 without spin, by our plane-wave PAW DFT code. That relaxed the cell's atoms again at its volume, to 0.003 eV/Å, and found its force constants by perturbation theory, at 300 eV and Γ. They were interpolated to 4×4×4 wavevectors, with the long-ranged forces of the Born charges. A mode's diffusivity sums its couplings to the others by the heat flux, and we gave that sum's delta function a Gaussian's standard deviation of 0.37 meV, which is four spacings of the lower half of the modes. The modes have Bose–Einstein statistics, and the structure is frozen at every temperature. Anharmonicity, the long free paths of sound waves, any electrons' heat and a film's interfaces are left out.", "known_error": "It usually reads low, and it failed its check on changes. For about 35 chalcogenide glasses and films at room temperature, it gave a median of about 0.75 of the measured value, and 0.6 to 1.15 for eight in ten. Most bulk selenides read about 0.7, as did Ge₂Sb₂Te₅, the best-measured film, while one laboratory's films and two Te-rich glasses mostly read high. It followed the changes among bulk Ge–Ga–Se glasses, but among like tellurides it did worse than assuming none. Other temperatures are unchecked, and many such glasses soften or crystallise below 600 K.", "at_300_k_w_per_m_k": 0.132, "along_x_y_and_z_at_300_k_w_per_m_k": [0.126, 0.136, 0.135], "by_temperature_w_per_m_k": {"100 K": 0.117, "150 K": 0.124, "200 K": 0.128, "250 K": 0.131, "300 K": 0.132, "400 K": 0.134, "500 K": 0.134, "600 K": 0.135}}, "dielectric_response": {"method": "Perturbation theory in r²SCAN+rVV10 by our DFT code, on one shifted k-point, with the ions' part from the harmonic modes at Γ. One soft mode can dominate that part in a cell.", "known_error": "These weren't checked against measurements, and defect levels in a quenched cell's gap can inflate them. In 99 chalcogenide cells the electronic constant was a median 6% above that of a method in VASP, and the static one 9%. In this cell, the program warned that the k-points may be too few for this response.", "electronic_dielectric_constant": 10.1, "static_dielectric_constant": 15.9, "mean_born_charges_e": {"Si": 1.44, "Te": -0.92}}, "run_times": ["r²SCAN+rVV10 relaxation, perturbation theory with a field and Allen–Feldman sums in our DFT code (100 atoms): 956 s on 16 vCPUs (AMD EPYC)."]}